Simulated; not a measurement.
{"formula": "Sr2CrNpO6", "space_group": "P-1", "property": "relaxed structure and formation energy", "method": {"name": "r²SCAN+U (U = 1 eV on Cr and 1 eV on Np)", "program": "dft", "known_error": "On 18 oxides and halides of Np and Pu in our tests, each left out of the fit of its elements' energies, it missed measured formation enthalpies by 0.04 eV per atom on average, but, partly against estimated enthalpies, it put some halides 0.05 to 0.27 too low."}, "notes": ["A learned potential took the relaxation's first steps, and DFT finished it. No distortion of lower symmetry was looked for, except any that an order of spins or orbitals brings, so the crystal may be unstable against one.", "The values with spin–orbit coupling rest on a further run, with no atom moved and the spins started along c. All the others leave it out.", "The hull is built from a list of measured and predicted phases of these elements, in the same method. Most of those were relaxed by a learned potential and then loosely by DFT, which in a few left the potential's cell as it was.", "The energies of the metals with a U, and of O₂, F₂ and Cl₂, each have a shift that is fitted to measured formation enthalpies.", "A label such as O1 counts that element's sites, in the structure's order.", "The crystal's structure is within 0.1 Å of space group C2/m.", "The formation energy is relative to fcc Sr (ferromagnetic in r²SCAN, unlike the real metal; the moments lower that metal by about 8 meV per Sr atom), Cr's fitted energy, Np's fitted energy and O₂'s fitted energy.", "Our list of phases has no other structure of this formula, so none was compared.", "The moments on neptunium are the spins alone, without the orbital moment, which opposes the spin and is usually as large or larger. The real moments on neptunium, and their order, may be quite different, or they may vanish.", "Neptunium has no stable isotope, so this crystal is radioactive.", "Its gap is called direct or indirect in the zone of the magnetic cell, which is twice as large as the crystal's primitive cell and folds its bands.", "The formation energy isn't corrected for spin–orbit coupling.", "In our tests on oxides, the gap in r²SCAN with a U missed measured ones by 0.5 eV on average, and was about as often too wide as too narrow.", "With spin–orbit coupling a gap in r²SCAN+U is usually too narrow, so it needn't be nearer the real one than the gap without.", "r²SCAN+U can choose the wrong magnetic order, or give one to a crystal that really has none.", "With a U, an order of the d orbitals can distort a crystal far more than it really does."], "caution": "Some of these results are doubtful; see the notes after them.", "structure": {"cell": {"a": 5.694, "b": 5.745, "c": 5.748, "alpha": 90.88, "beta": 119.63, "gamma": 119.13}, "sites": [["Sr", "2i", 0.4936, 0.24, 0.7495], ["Cr", "1a", 0, 0, 0], ["Np", "1g", 0, 0.5, 0.5], ["O", "2i", 0.0091, 0.7995, 0.2818], ["O", "2i", 0.0738, 0.3143, 0.2438], ["O", "2i", 0.4848, 0.2059, 0.1984]], "relaxed_in": "r²SCAN+U (U = 1 eV on Cr and 1 eV on Np)", "before_relaxation": {"source": "a calculated one, made by putting other elements into a structure from the Materials Project or the Crystallography Open Database and relaxing it with the learned potential PET-OMat", "space_group": "I4/m", "cell": {"a": 5.758, "c": 8.33}, "sites": [["Sr", "4d", 0, 0.5, 0.25], ["Cr", "2a", 0, 0, 0], ["Np", "2b", 0, 0, 0.5], ["O", "4e", 0, 0, 0.2435], ["O", "8h", 0.1929, 0.2948, 0]]}}, "values": {"formation_energy_eV_per_atom": -3.091, "energy_above_hull_meV_per_atom": 14, "band_gap_eV": 1.58, "gap_is_direct": true, "least_direct_gap_eV": 1.58, "density_g_per_cm3": 6.92, "volume_Å3_per_atom": 13.44, "magnetic_order": "antiferromagnetic", "kind_of_order_is_decided_in_this_method": true, "net_moment_μB_per_formula_unit": 0.0, "band_gap_with_spin_orbit_eV": 1.33, "dimensions_of_bonding": 3, "is_polar": false, "nearest_neighbours_Å": {"Cr–O": 2.0, "Np–O": 2.12, "Sr–O": 2.53}, "neighbours": {"Sr": "11 O at 2.53 to 3.15 Å [1 more O at 3.27 Å]", "Cr": "6 O at 2.00 Å [CrO₆ octahedron]", "Np": "6 O (2 at 2.12, 2 at 2.13 and 2 at 2.14 Å) [NpO₆ octahedron]", "O1": "1 Cr at 2.00 Å, 1 Np at 2.14 Å and 4 Sr (2 at 2.63 to 2.67 and 2 at 3.04 to 3.15 Å)", "O2": "1 Cr at 2.00 Å, 1 Np at 2.12 Å and 3 Sr (1 at 2.53, 1 at 2.91 and 1 at 2.92 Å)", "O3": "1 Cr at 2.00 Å, 1 Np at 2.13 Å and 4 Sr (2 at 2.61 to 2.64 and 2 at 3.13 to 3.14 Å)"}, "shortest_distances_of_other_pairs_Å": {"Sr–Cr": 3.48, "Sr–Np": 3.5, "Sr–Sr": 4.0}, "lowest_mixture_of_other_formulas": [{"formula": "Sr3NpO6", "space_group": "R-3", "share_of_atoms": 0.5, "formation_energy_eV_per_atom": -3.249, "structure_is_from": "Alexandria"}, {"formula": "SrCr2O4", "space_group": "Pmmn", "share_of_atoms": 0.35, "formation_energy_eV_per_atom": -2.66, "structure_is_from": "the Materials Project"}, {"formula": "NpO2", "space_group": "Fm-3m", "share_of_atoms": 0.15, "formation_energy_eV_per_atom": -3.662, "structure_is_from": "the Materials Project"}], "energy_above_that_mixture_meV_per_atom": 14}, "notes_on_the_results": {"notes": ["The crystal's relaxation began in space group I4/m with 10 atoms in the primitive cell, and didn't keep that symmetry.", "Through its 11 O, Sr shares faces with 4 Sr, 3 Cr and 3 Np, edges with 2 Sr, 1 Cr and 1 Np, and corners with 10 Sr. Through its 6 O, Cr shares faces with 6 Sr, edges with 2 Sr, and corners with 6 Np. Through its 6 O, Np shares faces with 6 Sr, edges with 2 Sr, and corners with 6 Cr.", "Occupations of the d and f shells' natural orbitals, out of 1 for each spin, with U = 1 eV on Cr and 1 eV on Np: Cr, majority 0.98, 0.97 × 2, 0.31 × 2 and minority 0.24 × 2, 0.10 × 2, 0.09; Np, majority 1.00, 0.99, 0.29, 0.26, 0.19, 0.12, 0.10 and minority 0.19, 0.18, 0.17, 0.10 × 2, 0.07, 0.00. These 5f orbitals are found without spin–orbit coupling, which would mix them, so the real states are combinations of them.", "The electrons with a U may settle in several states, and this is the lowest that a search found in this cell. The orbitals with a U have less symmetry than the starting structure, and the atoms were free to follow."]}, "run_times": {"relaxation_and_ground_state": ["r²SCAN+U single point, 16 runs: from 19 s (20 atoms, 24 k-points, spin-polarised, light settings) to 87 s (10 atoms, 4×4×4 k-mesh, spin-polarised) on 4 vCPUs, summing to 10 min.", "r²SCAN+U single point, 11 runs (spin-polarised): from 8 s (20 atoms, 32 k-points, light settings) to 4.9 min (20 atoms, 240 k-points) on 16 vCPUs, summing to 7.8 min.", "r²SCAN+U search for the lowest filling of the orbitals, 3 runs (spin-polarised, light settings): from 19 s (10 atoms, 3×3×3 k-mesh) to 2.5 min (10 atoms, 16 k-points) on 4 vCPUs (Intel Xeon), summing to 3.1 min.", "r²SCAN+U relaxation, 4 runs (10 atoms, 4×4×4 k-mesh, spin-polarised): from 2.2 min (6 steps) to 26 min (24 steps) on 4 vCPUs, summing to 41 min.", "r²SCAN+U relaxation, 2 runs (spin-polarised): 20 s (10 atoms, 7×7×7 k-mesh, 2 steps) and 44 s (20 atoms, 36 k-points, 15 steps) on one H100 GPU.", "r²SCAN+U relaxation, 3 runs (spin-polarised): from 2.3 min (20 atoms, 240 k-points, 2 steps) to 12 min (20 atoms, 240 k-points, 13 steps) on 16 vCPUs, summing to 18 min.", "r²SCAN+U single point with band energies, 2 runs (20 atoms, 240 k-points, spin-polarised): 87 s (bands at 54 k-points) and 88 s (bands at 130 k-points) on 16 vCPUs (AMD EPYC).", "r²SCAN+U single point with band energies (20 atoms, 24 k-points, bands at 12 k-points, spin-polarised): 42 s on 4 vCPUs (AMD EPYC 9R45).", "r²SCAN+U+SOC single point with band energies, 2 runs (20 atoms, 24 k-points): 3.0 min (bands at 12 k-points) and 11 min (with a search for the band edges over many further k-points) on 16 vCPUs.", "Together these used 15 vCPU-hours and 64 s of an H100."]}}